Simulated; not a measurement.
{"material": "amorphous C₄₆Si₂₃H₁₇N₁₄ at 1.939 g/cm³", "family": "covalent amorphous films", "design": {"base": "C", "second": "H", "second_percent": 17, "third": "N", "third_percent": 14, "fourth": "Si", "fourth_percent": 23, "packing": 70}, "nominal_atomic_percent": {"C": 46.0, "H": 17.0, "N": 14.0, "Si": 23.0}, "method": "One cell of this glass, which learned potentials quenched from the melt and DFT then relaxed. One cell's values scatter about the glass's. Springs hindered gas molecules from forming while it was hot, and where there is Si they also hinder any O from bonding to C or H. The density is an input. So fast a quench leaves far more dangling bonds than a real film has, and the composition may really crystallise or unmix. VASP then calculated the cells in r²SCAN+rVV10 at one k-point, without spin. A cell counts as relaxed if no force is over 0.15 eV/Å. A learned potential proposes how the ions follow a strain or a field, and directions in which it slides are pinned. That can leave one cell's modulus a fifth too high. The moduli are Voigt's averages, an upper bound. Neighbours are counted within 0.4 Å of the sum of their covalent radii but not across four-membered rings, and their means are over the atoms other than hydrogen. The mean bond length averages each kind of bond's median, and leaves out bonds to hydrogen. The formation energy is from the elements' crystals and molecules, whose runs had their own cutoff and k-meshes, with no correction. The electrons' responses are plain r²SCAN's. The spectrum is of independent electrons on a finer mesh, with the empty bands raised by HSE06's shift. The index is at 633 nm, from ε∞ in a finite field, with that spectrum's dispersion. A defect's absorption can pull a cell's index below √ε∞.", "check_against_measurements": {"summary": "Against measurements on deposited films, at their measured densities, this method's mean error, and its root-mean-square error in a change, were: Young's modulus 15% high and 31% (9 cases, and 4 with no value); index 31% high and 76% (10 cases, and 7 with no value); dielectric constant κ 4% low and 23% (13 cases, and 1 with no value). Over amorphous materials of all sorts, they were 1% high and 2% for 50 bond lengths, and 1% high and 13% for 53 coordination numbers. The index did no better than predicting no change. No formation energy or thermal conductivity was compared.", "properties": {"Young's modulus": {"bar": "missed, with an error in a change of 31%, against a bar of 22% and 143% for predicting no change", "least_change_taken_as_resolved": "37%"}, "dielectric constant κ": {"bar": "missed, with an error in a change of 23%, against a bar of 15% and 40% for predicting no change", "least_change_taken_as_resolved": "27%"}, "mean bond length": {"bar": "missed, with an error in a change of 2.7% among films, against a bar of 2% and 22% for predicting no change", "least_change_taken_as_resolved": "4%"}, "mean coordination number": {"bar": "missed, with an error in a change of 13% (15% among films), against a bar of 10% and 69% for predicting no change", "least_change_taken_as_resolved": "17%"}}, "failed": {"refractive index": "an error in a change of 76%, against a bar of 3.5% and 18% for predicting no change"}}, "atoms_in_the_cell": {"C": 52, "H": 20, "N": 16, "Si": 26}, "density_g_per_cm3": 1.939, "youngs_modulus_gpa": 123.546, "mean_coordination": 3.34, "mean_bond_length_angstrom": 1.711, "formation_energy_ev_per_atom": 0.054, "pressure_gpa": -4.011, "bulk_modulus_gpa": 79.306, "shear_modulus_gpa": 49.803, "hse06_gap_between_levels_at_gamma_ev": 0.101, "failures": ["It gave no response to a field. Its gap in r²SCAN is under 0.25 eV, which is too narrow for a finite field."], "structure_from_the_learned_potential": {"cubic_cell_side_angstrom": 11.105, "positions_angstrom": {"C": [[9.6, 1.808, 10.717], [0.835, 6.122, 8.001], [10.98, 7.144, 10.185], [4.771, 2.125, 2.143], [9.448, 1.863, 9.293], [10.803, 2.553, 11.009], [3.823, 5.743, 9.282], [7.592, 3.271, 1.357], [1.251, 9.528, 3.379], [4.066, 2.69, 5.134], [3.801, 10.93, 2.455], [8.377, 2.026, 7.02], [9.476, 7.749, 10.405], [1.238, 10.858, 2.877], [5.883, 6.33, 4.894], [2.158, 11.003, 5.938], [2.519, 0.339, 2.571], [9.241, 9.064, 9.822], [5.421, 5.254, 1.674], [0.659, 2.576, 1.029], [1.083, 8.094, 5.61], [6.032, 0.102, 1.342], [8.658, 0.272, 2.26], [2.557, 8.808, 8.083], [7.935, 9.01, 6.764], [11.076, 6.128, 9.065], [11.002, 6.122, 4.323], [0.409, 8.381, 3.218], [8.786, 10.042, 9.239], [8.629, 1.217, 8.294], [10.439, 2.81, 8.804], [6.647, 0.664, 0.173], [8.239, 10.981, 8.317], [5.624, 7.62, 10.529], [3.846, 4.87, 8.428], [0.163, 3.174, 9.856], [0.06, 0.654, 2.933], [3.155, 8.699, 9.297], [6.983, 6.995, 5.55], [7.387, 10.341, 7.256], [4.662, 3.815, 5.565], [6.395, 7.304, 9.465], [2.732, 6.934, 0.676], [6.931, 8.301, 5.94], [4.885, 0.75, 1.98], [0.426, 7.484, 4.369], [9.66, 2.687, 6.454], [6.241, 10.774, 6.659], [10.922, 8.028, 1.918], [9.888, 0.317, 2.682], [10.352, 5.422, 5.524], [10.313, 3.546, 7.57]], "H": [[0.496, 8.006, 9.905], [4.603, 1.971, 4.518], [3.421, 9.622, 9.83], [2.46, 1.39, 2.321], [1.378, 3.368, 0.817], [2.207, 0.445, 8.711], [10.384, 1.881, 6.273], [7.653, 2.819, 7.232], [6.038, 1.357, 10.701], [5.894, 7.095, 8.514], [7.164, 11.027, 10.661], [3.819, 2.475, 2.532], [1.067, 3.76, 9.78], [8.867, 9.23, 6.206], [7.936, 1.392, 6.256], [5.804, 0.625, 6.914], [0.71, 0.952, 5.008], [1.219, 1.641, 0.918], [8.284, 8.404, 7.6], [0.33, 8.769, 6.05]], "N": [[7.709, 8.563, 1.641], [6.481, 5.868, 1.177], [7.851, 4.459, 5.272], [10.003, 3.662, 3.291], [8.568, 6.034, 7.873], [8.438, 5.097, 10.167], [4.025, 8.782, 4.715], [0.779, 5.397, 1.92], [6.131, 9.904, 3.689], [1.592, 3.412, 3.71], [1.935, 3.992, 6.334], [3.27, 6.457, 6.288], [4.943, 7.896, 2.201], [1.598, 1.133, 5.46], [9.067, 5.969, 1.665], [3.165, 6.081, 3.536]], "Si": [[5.774, 9.532, 5.328], [2.254, 9.444, 4.942], [1.957, 7.319, 7.074], [0.251, 2.632, 2.827], [0.916, 6.866, 0.876], [8.137, 6.684, 9.446], [3.459, 4.772, 6.671], [2.223, 2.709, 5.193], [9.266, 7.718, 1.25], [10.313, 5.368, 2.686], [8.211, 1.64, 0.865], [8.465, 5.898, 6.134], [9.434, 3.857, 4.95], [4.11, 6.883, 4.849], [2.268, 10.561, 7.604], [3.733, 7.25, 10.321], [9.586, 4.903, 8.814], [6.294, 7.667, 1.159], [4.606, 9.349, 3.054], [6.214, 4.537, 4.673], [7.222, 10.149, 2.348], [1.621, 5.202, 3.434], [0.437, 4.738, 6.832], [6.002, 3.486, 2.2], [3.88, 6.502, 1.988], [8.028, 4.901, 0.741]]}}, "structure_relaxed_by_dft": {"cubic_cell_side_angstrom": 11.105, "positions_angstrom": {"C": [[9.659, 1.772, 10.712], [0.862, 6.154, 8.01], [10.987, 7.139, 10.2], [4.752, 2.129, 2.132], [9.457, 1.902, 9.275], [10.832, 2.524, 11.003], [3.847, 5.741, 9.26], [7.587, 3.209, 1.325], [1.239, 9.518, 3.345], [4.096, 2.685, 5.153], [3.809, 10.913, 2.453], [8.424, 2.018, 6.993], [9.471, 7.732, 10.416], [1.239, 10.849, 2.793], [5.891, 6.356, 4.885], [2.114, 11.03, 5.922], [2.515, 0.327, 2.528], [9.242, 9.057, 9.853], [5.423, 5.229, 1.652], [0.681, 2.592, 1.03], [1.03, 8.119, 5.619], [6.012, 0.105, 1.336], [8.658, 0.246, 2.197], [2.617, 8.855, 8.04], [7.719, 8.91, 7.086], [11.088, 6.132, 9.066], [10.883, 6.188, 4.319], [0.377, 8.395, 3.218], [8.842, 10.069, 9.279], [8.657, 1.244, 8.294], [10.445, 2.862, 8.799], [6.6, 0.654, 0.15], [8.257, 10.996, 8.351], [5.609, 7.627, 10.529], [3.895, 4.855, 8.415], [0.196, 3.172, 9.837], [0.049, 0.649, 2.89], [3.194, 8.717, 9.267], [6.963, 7.01, 5.565], [7.39, 10.36, 7.343], [4.687, 3.841, 5.539], [6.378, 7.268, 9.479], [2.737, 6.929, 0.649], [6.858, 8.304, 6.042], [4.872, 0.753, 1.995], [0.349, 7.514, 4.386], [9.694, 2.698, 6.448], [6.335, 10.87, 6.604], [10.918, 8.021, 1.919], [9.883, 0.315, 2.64], [10.331, 5.449, 5.519], [10.324, 3.595, 7.543]], "H": [[0.481, 8.024, 9.919], [4.635, 1.949, 4.553], [3.476, 9.635, 9.809], [2.477, 1.381, 2.283], [1.373, 3.415, 0.838], [2.466, 0.487, 8.71], [10.442, 1.907, 6.272], [7.659, 2.789, 7.162], [6.004, 1.367, 10.683], [5.887, 7.016, 8.528], [7.084, 11.003, 10.625], [3.821, 2.482, 2.576], [1.101, 3.763, 9.77], [8.795, 8.795, 6.876], [8.032, 1.345, 6.231], [5.961, 0.772, 6.755], [0.787, 0.96, 4.81], [1.276, 1.672, 0.935], [7.569, 8.417, 8.053], [0.296, 8.814, 6.068]], "N": [[7.7, 8.54, 1.65], [6.497, 5.833, 1.164], [7.85, 4.469, 5.246], [10.01, 3.678, 3.296], [8.555, 6.038, 7.873], [8.451, 5.066, 10.146], [3.952, 8.769, 4.668], [0.767, 5.42, 1.896], [6.128, 9.869, 3.676], [1.596, 3.424, 3.698], [1.955, 4.016, 6.324], [3.273, 6.479, 6.273], [4.944, 7.87, 2.203], [1.614, 1.148, 5.371], [9.053, 5.926, 1.648], [3.162, 6.083, 3.513]], "Si": [[5.863, 9.613, 5.344], [2.22, 9.446, 4.908], [1.961, 7.352, 7.075], [0.235, 2.641, 2.822], [0.931, 6.874, 0.831], [8.131, 6.664, 9.447], [3.487, 4.792, 6.659], [2.248, 2.733, 5.193], [9.244, 7.669, 1.255], [10.301, 5.388, 2.687], [8.248, 1.591, 0.813], [8.443, 5.902, 6.154], [9.441, 3.862, 4.953], [4.089, 6.916, 4.831], [2.367, 10.624, 7.591], [3.726, 7.257, 10.292], [9.614, 4.903, 8.788], [6.289, 7.646, 1.148], [4.594, 9.311, 3.06], [6.222, 4.55, 4.64], [7.211, 10.136, 2.334], [1.667, 5.179, 3.359], [0.455, 4.783, 6.819], [6.0, 3.46, 2.167], [3.877, 6.485, 1.952], [8.045, 4.841, 0.711]]}}, "run_times": ["melt and quenches on learned NEPs in LAMMPS, and an anneal on PET-MAD-S 1.6, 6 runs (112 to 117 atoms): 3,114 to 5,223 s each on 4 vCPUs (AMD EPYC, Intel Xeon).", "r²SCAN+rVV10 relaxation in VASP, 6 runs (112 to 117 atoms): 473 to 1,758 s each on 16 vCPUs (AMD EPYC, Intel Xeon).", "r²SCAN response to a field in VASP, with no result, 3 runs: 85 to 118 s each on 16 vCPUs (AMD EPYC).", "r²SCAN+rVV10 elastic constants in VASP, 6 runs (112 to 117 atoms): 1,174 to 3,823 s each on 16 vCPUs (AMD EPYC).", "HSE06 levels in VASP, 4 runs (112 to 116 atoms): 110 to 753 s each on 16 vCPUs (AMD EPYC, Intel Xeon).", "r²SCAN optical spectrum in VASP, 4 runs (112 to 116 atoms): 414 to 563 s each on 16 vCPUs (AMD EPYC, Intel Xeon).", "r²SCAN response to a field in VASP (112 atoms): 1,799 s on 16 vCPUs (AMD EPYC).", "a step, with no result: 9,985 s on 16 vCPUs (AMD EPYC)."]}